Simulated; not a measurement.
{"formula": "CaNiAl", "space_group": "Pbcm", "property": "relaxed structure and formation energy", "method": {"name": "r²SCAN", "program": "dft", "known_error": "On alloys and other crystals with few anions or none in our tests, it missed measured formation enthalpies by 0.05 eV per atom and volumes by 1.5% on average. Its competing phases and elements may have used any of our builds. Put on one zero, their energies agreed within 0.13 meV per atom in nine of ten, but about one magnetic run in fifty ended in another state."}, "notes": ["A learned potential took the relaxation's first steps, and DFT finished it. No distortion of lower symmetry was looked for, except any that an order of spins or orbitals brings, so the crystal may be unstable against one.", "The hull is built from a list of measured and predicted phases of these elements, in the same method. Most of those were relaxed by a learned potential and then loosely by DFT, which in a few left the potential's cell as it was.", "In our tests the cohesive energies of 22 transition metals missed by 0.4 eV per atom on average, and a compound carries its elements' errors in proportion.", "The states at the Fermi level are averaged over about 0.1 eV.", "The formation energy is relative to fcc Ca, ferromagnetic fcc Ni and fcc Al."], "caution": "Some of these results are doubtful; see the notes after them.", "structure": {"cell": {"a": 5.616, "b": 7.543, "c": 5.398}, "sites": [["Ca", "4d", 0.1356, 0.0979, 0.25], ["Ni", "4d", 0.3881, 0.4804, 0.25], ["Al", "4c", 0.6003, 0.25, 0]], "relaxed_in": "r²SCAN", "before_relaxation": {"source": "a calculated one from the Alexandria database", "space_group": "Pbcm", "cell": {"a": 5.632, "b": 7.548, "c": 5.466}, "sites": [["Ca", "4d", 0.1357, 0.0986, 0.25], ["Ni", "4d", 0.3836, 0.4785, 0.25], ["Al", "4c", 0.6021, 0.25, 0]]}}, "values": {"formation_energy_eV_per_atom": -0.384, "energy_above_hull_meV_per_atom": 66, "cohesive_energy_eV_per_atom": 3.83, "band_gap_eV": 0.0, "states_at_fermi_level_per_eV_per_atom": 0.43, "unenhanced_sommerfeld_coefficient_mJ_per_K2_per_mol_of_atoms": 1.02, "density_g_per_cm3": 3.65, "volume_Å3_per_atom": 19.05, "magnetic_order": "none", "dimensions_of_bonding": 3, "is_polar": false, "nearest_neighbours_Å": {"Ni–Al": 2.44, "Ca–Ni": 2.82}, "neighbours": {"Ca": "5 Ni at 2.82 to 3.21 Å, 6 Al (2 at 3.15, 2 at 3.30 and 2 at 3.49 Å) and 4 Ca (2 at 3.43 and 2 at 3.54 Å)", "Ni": "4 Al (2 at 2.44 and 2 at 2.50 Å), 5 Ca at 2.82 to 3.21 Å and 2 Ni at 2.99 Å", "Al": "4 Ni (2 at 2.44 and 2 at 2.50 Å), 2 Al at 2.70 Å and 6 Ca (2 at 3.15, 2 at 3.30 and 2 at 3.49 Å)"}, "lowest_mixture_of_other_formulas": [{"formula": "NiAl", "space_group": "Pm-3m", "share_of_atoms": 0.667, "formation_energy_eV_per_atom": -0.676, "structure_is_from": "the Materials Project"}, {"formula": "Ca", "share_of_atoms": 0.333}], "energy_above_that_mixture_meV_per_atom": 66}, "notes_on_the_results": {"notes": ["Learned potentials relaxed some other structures of this formula and put them higher, and DFT didn't calculate them, so one may still be lower. The nearest is in space group Pnma, and is estimated to lie about 45 meV per atom higher.", "The relaxed crystal is itself among the listed phases, one built by analogy with a form of CaPdAl.", "No lower state came from starting with parallel or opposed spins."]}, "run_times": {"relaxation_and_ground_state": ["The learned potential PET-OMat, first guess at the structure, which DFT may not use (12 atoms): 9 s on 4 vCPUs (AMD EPYC).", "r²SCAN single point, 8 runs (12 atoms): from 11 s (150 k-points, light settings) to 38 s (150 k-points, spin-polarised, light settings) on 4 vCPUs (AMD EPYC), summing to 2.9 min.", "r²SCAN single point, 4 runs: from 10 s (12 atoms, 150 k-points, spin-polarised, light settings) to 21 s (24 atoms, 80 k-points, spin-polarised, light settings) on 16 vCPUs (AMD EPYC), summing to 60 s.", "r²SCAN relaxation (12 atoms, 200 k-points, 7 steps): 14 s on 16 vCPUs (AMD EPYC).", "r²SCAN single point with band energies (12 atoms, 200 k-points, bands at 172 k-points): 14 s on 16 vCPUs (AMD EPYC).", "Together these used 36 vCPU-minutes."]}}